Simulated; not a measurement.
{"step": "a step that breaks Cl243–H244 and forms As99–H244, which the search gave in place of As• + HCl → As–Cl + H", "site": "a dangling bond on As, backed by two Ga and one As", "place": "1.2 Å into the GaAs from interface 1, the upper As-terminated (001) face of GaAs under Al₂O₃", "stack": "Al₂O₃ on As-terminated GaAs(001)", "model": "The clean cell has 242 atoms and is 11.3 × 11.3 Å in the plane. It repeats 19 Å of GaAs and 12 Å of amorphous Al₂O₃, with no vacuum. The cell is a periodic stack of 19 Å of GaAs(001), at its own r²SCAN lattice in the plane, and 12 Å of amorphous Al₂O₃, of about 3.1 g/cm³. The channel's two faces have 12 As–Al and 4 As–H bonds, and 4 As–As between their own atoms. The film has just enough oxygen to close every shell. The learned potentials NEP89 and PET-MAD melted the film and cooled it over about 110 ps, with restraints that kept the faces' chosen bonds, the layers and a small dipole, and kept it from crystallising. It was chosen from several such quenches for a clean gap and a weak field in the channel, in r²SCAN. r²SCAN made and undid 24 defects in it, to let it settle, and relaxed its atoms and its period. A real interface has many local structures, and this is only one model. Its faces' As was allowed to bond to the film's metal but not to O, which sets a large dipole. Eight As atoms there are threefold. In HSE06 the film's bands, and probably its defects' levels with them, lie 1.0 eV lower against the channel than on a cation-terminated (001) face, and the barrier for electrons is 0.4 eV in place of 1.4. Measured barriers are nearer the latter.", "method": "Plane-wave PAW DFT in our DFT code, with waves that fade out about a cutoff of 510 eV and end at 561, the one k-point (¼, ¼, ¼) and 0.01 eV of Gaussian smearing. A model of springs sketched routes for this step, with its possible partners and the sides from which they meet. PET-MAD and another learned potential followed those, and proposed 8 routes. The meta-GGA r²SCAN took a single point at each one's top, and relaxed the ends of each, with all atoms free in a fixed lattice. It ran a climbing-image nudged elastic band of five inner images on 2 of them, and the one with about the lowest top is given, with a preference for the named bonds and for low ends. The values in the screened hybrid HSE06, the double range-separated hybrid HISS, the long-range corrected hybrid LC-ωPBE, r²SCAN+rVV10 and the GGA RPBE are single points on r²SCAN's structures. The periodic images of each stage's fitted dipole are removed by this study's own model of layered dielectrics. Every functional's start, top and end were solved with a search for lower electronic states. This is one step at one site of one model, and another mechanism can be lower. The energies have no vibrations, tunnelling or temperature.", "known_errors": "Against 10 measured activation energies of H₂'s reaction with dangling bonds and of the H's loss, with zero-point terms, HSE06 was 0.35 eV off on average (16% of their size). That missed our marks, but beat predicting no change between like cases. The others' mean misses were: HISS 0.36 eV (17%), r²SCAN 0.39 eV (18%). At the Si and Ge of a channel, its barriers counted from H₂ in the gas were on average 0.33 eV too low (21%), and its energies to free an H atom 0.48 eV too high (18%). Some of the measured barriers count from H₂ dissolved in the oxide, which could move that first error by 0.1 eV (6%) either way. Those are all in Si, SiGe, SiC or SiO₂, and no other material's, passivant's or step's energy was checked. In 162 cases drawn at random, a wider search from another seed found a top over 0.1 eV lower in r²SCAN for 11, by up to 1.05 eV (65% of its barrier). In 124 cases, VASP's r²SCAN barrier on the same structures differed by 0.01 eV on average (0.9%). A site alone was relaxed once from the clean stack's structure, with no search for lower forms. ", "notes": ["The path was begun for the named step, so a more direct one between these ends can be much lower.", "In r²SCAN the step between the relaxed ends differs from its name, as As99–Cl243 is parted at both ends.", "In r²SCAN the H that is given off ends bonded to As99, and not as a free atom.", "HSE06 gave no path of its own. Its start relaxed to the end's bonds, or most of the way. The hybrids' values are single points on r²SCAN's path."], "conventions": "The reaction energy is the end's less the start's. Each is this route's own local minimum, with the reactants or the products side by side, and their lowest form can lie well under it. Atoms keep their numbers in the clean stack, but for added ones and the site's own H, which follow those, and z runs across the layers. Each near atom is given in one periodic image, so a bond may cross the cell's edge. An IAO charge is an atom's charge in our DFT code's intrinsic atomic orbitals.", "bonds_in_r²SCAN": {"broken": ["Cl243–H244"], "formed": ["As99–H244"]}, "barrier_eV": {"HSE06": 0.06, "HISS": 0.07, "LC-ωPBE": 0.09, "r²SCAN": 0.05, "r²SCAN+rVV10": 0.05, "RPBE": 0.04}, "reverse_barrier_eV": {"HSE06": 1.81, "HISS": 2.03, "LC-ωPBE": 2.26, "r²SCAN": 1.82, "r²SCAN+rVV10": 1.78, "RPBE": 1.55}, "reaction_energy_eV": {"HSE06": -1.75, "HISS": -1.96, "LC-ωPBE": -2.17, "r²SCAN": -1.77, "r²SCAN+rVV10": -1.73, "RPBE": -1.51}, "eV over the neutral passivated site alone and a free H atom": {"start": {"HSE06": -1.18, "HISS": -1.11, "LC-ωPBE": -1.06, "r²SCAN": -1.28, "r²SCAN+rVV10": -1.35, "RPBE": -1.19}, "top": {"HSE06": -1.12, "HISS": -1.04, "LC-ωPBE": -0.97, "r²SCAN": -1.23, "r²SCAN+rVV10": -1.3, "RPBE": -1.15}, "end": {"HSE06": -2.93, "HISS": -3.07, "LC-ωPBE": -3.23, "r²SCAN": -3.05, "r²SCAN+rVV10": -3.08, "RPBE": -2.7}}, "agreement_of_the_functionals": {"spread_of_the_barrier": "0.05 eV, or 83% of HSE06's barrier", "all_give_the_reaction_energy_one_sign": true}, "paths": {"r²SCAN": {"distance_along_it_angstrom": [0.0, 0.38, 0.77, 1.34, 1.88, 2.43, 3.0], "uncorrected_energy_eV": [0.0, 0.02, 0.05, -0.32, -1.2, -1.66, -1.77], "lengths_angstrom": {"As99–H244": [3.15, 2.78, 2.42, 1.83, 1.53, 1.5, 1.51], "Cl243–H244": [1.31, 1.3, 1.31, 1.55, 2.08, 2.5, 2.8]}}}, "hydrogen's_vibrations_in_r²SCAN": {"moving_atoms_with_all_others_held": ["H244"], "harmonic_modes_per_cm": {"start": [342, 395, 2587], "top": ["402i", 617, 2434], "end": [485, 651, 2192]}, "zero_point_energy_to_add_eV": {"barrier": {"H": -0.017, "D": -0.012}, "reverse_barrier": {"H": -0.017, "D": -0.012}, "reaction_energy": {"H": 0.0, "D": 0.0}}}, "rates": {"about": "Estimates as (kT/h) exp(−barrier/kT), with any zero-point term above, and with no entropy or tunnelling. They are for atoms that already lie as at that end, so the supply of a reactant isn't in them. A barrier under 0.15 eV has none, nor has a path with no top between its ends, or an end that is held or that lies over a dip. The isotope ratio is from the harmonic partition functions of the modes above. An error of 0.1 eV is a factor of 18 at 125 °C, and of 6 at 400 °C.", "reverse at 125 °C": {"log10_per_second": {"HSE06": -9.8, "HISS": -12.6, "LC-ωPBE": -15.5, "r²SCAN": -9.9, "r²SCAN+rVV10": -9.4, "RPBE": -6.5}, "spread_in_decades": 9.0, "rate_over_that_with_D_for_every_moving_H": 1.3}, "reverse at 400 °C": {"log10_per_second": {"HSE06": -0.3, "HISS": -1.9, "LC-ωPBE": -3.6, "r²SCAN": -0.4, "r²SCAN+rVV10": -0.1, "RPBE": 1.7}, "spread_in_decades": 5.3, "rate_over_that_with_D_for_every_moving_H": 1.4}}, "electrons_in_HSE06": {"gap of GaAs, eV": 1.25, "start": {"iao_charges": {"Cl243": 0.07, "H244": 0.26, "As99": -0.02}, "hirshfeld_spins": {"As99": 0.51, "As98": 0.09}, "localised orbitals over the valence edge of GaAs": [{"eV": 0.43, "spin": "down", "filling": 0.0, "largest_shares": {"As99": 0.42, "As98": 0.09}}]}, "top": {"iao_charges": {"Cl243": 0.08, "H244": 0.23, "As99": -0.06}, "hirshfeld_spins": {"As99": 0.47, "As98": 0.1, "As81": 0.07}, "localised orbitals over the valence edge of GaAs": [{"eV": 0.28, "spin": "down", "filling": 0.0, "largest_shares": {"As99": 0.37, "As98": 0.1, "As81": 0.07}}]}, "end": {"iao_charges": {"Cl243": -0.3, "H244": -0.03, "As99": 0.16}, "hirshfeld_spins": {"As104": 0.62}, "localised orbitals over the valence edge of GaAs": [{"eV": 0.75, "spin": "down", "filling": 0.0, "largest_shares": {"As104": 0.52}}]}}, "ends_in_r²SCAN": {"start": [{"atom": "Cl243", "bonds_angstrom": {"H244": 1.307, "Al206": 2.434}, "bond_angles_degrees": [85.0]}, {"atom": "H244", "bonds_angstrom": {"Cl243": 1.307}}, {"atom": "As99", "bonds_angstrom": {"As98": 2.416, "Ga91": 2.565, "Ga92": 2.577}, "bond_angles_degrees": [111.6, 111.9, 114.9]}], "end": [{"atom": "Cl243", "bonds_angstrom": {"Al206": 2.261}}, {"atom": "H244", "bonds_angstrom": {"As99": 1.507}}, {"atom": "As99", "bonds_angstrom": {"H244": 1.507, "As98": 2.474, "Ga91": 2.541, "Ga92": 2.585}, "bond_angles_degrees": [97.0, 103.1, 112.2, 112.6, 114.3, 115.6]}]}, "near_atoms_in_r²SCAN_angstrom": {"start": {"H244": [-0.58, 0.41, 0.15], "Cl243": [0.45, 1.17, -0.09], "As99": [1.58, -1.59, -0.96], "O133": [-1.22, 0.76, 2.01], "O238": [1.57, -0.16, 2.26], "Al206": [0.52, 1.46, 2.33], "O168": [-2.22, -1.5, 1.73], "Ga91": [-0.58, -2.51, -1.98], "Ga92": [2.41, 0.52, -2.2], "Al140": [-2.01, 2.3, 1.45], "Al210": [0.92, -1.73, 2.83], "As104": [-2.44, 2.7, -0.85], "Al230": [-2.44, -0.19, 2.97], "Ga96": [-3.36, 0.69, -1.87], "O193": [-0.59, 3.06, 2.41], "O155": [1.95, 2.72, 2.2], "O212": [-0.28, -2.99, 2.65], "Ga89": [-0.48, 3.42, -2.11], "As83": [0.85, 1.9, -3.53], "Al119": [3.28, -0.06, 2.7], "As100": [3.2, 2.61, -0.89], "As97": [1.32, 4.36, -0.65], "O139": [2.21, -2.95, 2.83], "As98": [3.25, -3.31, -0.66], "As81": [0.83, -3.78, -3.55]}, "top, those over 0.1 Å from the start": {"H244": [0.0, 0.0, 0.0]}, "end, those over 0.1 Å from the start": {"H244": [1.12, -1.39, 0.44], "Cl243": [0.43, 1.27, -0.02], "Ga92": [2.36, 0.62, -2.09], "As104": [-2.2, 2.43, -0.9], "Ga96": [-3.44, 0.59, -1.95], "Ga89": [-0.38, 3.52, -2.18]}}, "other_routes_in_r²SCAN": ["Its top lies 0.05 eV under the given one's, and in it As98–As99 also breaks.", "Its start relaxed to the end's bonds, or most of the way.", "Its start relaxed to quite another structure.", "Its start relaxed to the end's bonds, or most of the way."], "run_times": ["r²SCAN relaxation in our DFT code (242 atoms): 146 s on 16 vCPUs (AMD EPYC).", "r²SCAN single point with a search for lower states in our DFT code, 2 runs (241 to 242 atoms): 100 to 233 s each on 32 vCPUs (AMD EPYC).", "sketches of the reaction's routes from a model of springs: 6 s on 2 vCPUs (Intel Xeon).", "searches for saddles and their ends with a learned potential, and not DFT (243 atoms): 89 s on one shared H100.", "r²SCAN single point in our DFT code, 8 runs (243 atoms): 122 to 660 s each on 16 vCPUs (AMD EPYC, AMD EPYC 9755, Intel Xeon).", "r²SCAN relaxation of a reaction's end in our DFT code, 19 runs (241 to 243 atoms): 256 to 1,299 s each on 16 vCPUs (AMD EPYC, AMD EPYC 9755, Intel Xeon, Intel Xeon 6975P-C).", "search of the reaction's routes with the learned potential PET-MAD (243 atoms): 627 s on 16 vCPUs (Intel Xeon).", "r²SCAN elastic band in our DFT code, 2 runs (243 atoms): 2,280 to 2,340 s each on 32 vCPUs (AMD EPYC, Intel Xeon).", "r²SCAN single point with a search for lower states in our DFT code, 4 runs (242 to 243 atoms): 14 to 18 s each on one H100.", "r²SCAN relaxation of a reaction's end in our DFT code (242 atoms): 14 s on one H100.", "HSE06 relaxation in our DFT code (242 atoms): 32 s on one H200.", "HSE06 single point with a search for lower states in our DFT code (242 atoms): 48 s on one H200.", "HSE06 relaxation of a reaction's end in our DFT code, 3 runs (243 atoms): 30 to 74 s each on one H100.", "HSE06 single point with a search for lower states in our DFT code, 6 runs (241 to 243 atoms): 46 to 61 s each on one H100.", "HISS single point with a search for lower states in our DFT code, 6 runs (241 to 243 atoms): 61 to 80 s each on one H100.", "RPBE single point with a search for lower states in our DFT code, 4 runs (242 to 243 atoms): 13 to 16 s each on one H100.", "RPBE single point with a search for lower states in our DFT code, 2 runs (241 to 242 atoms): 111 to 194 s each on 32 vCPUs (AMD EPYC).", "r²SCAN+rVV10 single point with a search for lower states in our DFT code, 4 runs (242 to 243 atoms): 14 to 18 s each on one H100.", "r²SCAN+rVV10 single point with a search for lower states in our DFT code, 2 runs (241 to 242 atoms): 139 to 247 s each on 32 vCPUs (AMD EPYC).", "LC-ωPBE single point with a search for lower states in our DFT code, 6 runs (241 to 243 atoms): 100 to 139 s each on one H100.", "r²SCAN displacements of hydrogen in our DFT code, 3 runs (243 atoms): 446 to 568 s each on 16 vCPUs (AMD EPYC, Intel Xeon)."]}